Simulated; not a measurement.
{"material": "GaN with Y on 33.3% of the cation sites, as a (0001) film at +3% biaxial strain", "series": ["GaN with 16 X on cation sites, in a cell of 48 formula units, as a film at +3% strain: the element X changes", "GaN with n Y on cation sites, in a cell of 48 formula units, as a film at +3% strain: the number n changes", "GaN with 16 Y on cation sites, in a cell of 48 formula units, as a film: the strain changes"], "method": "Plane-wave PAW DFT in our DFT code, with static nuclei, in a neutral periodic cell of 48 formula units, Ga32Y16N48. Structures were searched with the learned potential PET-MAD, which also proposed the steps, and relaxed on r²SCAN+rVV10's forces at the k-point (¼, ¼, ¼). Values in r²SCAN, PBEsol and LDA are each relaxed again in that functional, on its own lattice, and HSE06's are single points on the r²SCAN+rVV10 structures. Energies, gaps and charges are taken on four k-points that include Γ, after a search for lower electronic states, which also tries spin in the main method, and in the others if the gap is narrow. A gap is between the last filled and the first empty level there, a defect's included. The smooth cutoff is centred at 570 eV, or 510 eV in HSE06. The film is a bulk cell with no surfaces, whose plane is held at this strain from the same composition's stress-free wurtzite phase (positive is tensile). Its height is free. The cations are in one fixed quasi-random arrangement. Coordinations are Hoppe's effective ones, with their weighted bond lengths. The layered structure is the wurtzite's own cell, relaxed with each column's mean buckling held at zero, so it needn't be a minimum. Two cells' levels are lined up by the mean electrostatic potential at their N atoms. There is no vibrational, surface or interface energy.", "known_errors": ["The checks against measurements give mean differences, for r²SCAN+rVV10 unless another method is named. Our marks were set beforehand. A value's is in brackets, and changes between compositions or stresses have to be within 50% of their size, with 80% going the right way.", "The lattice constant a, against AlScN and GaScN films: 0.8% off on 13 values (mark 1%); the changes are 31% off; 9 of 9 go the right way. This met our marks.", "The ratio c/a, against AlScN, AlBN, GaScN and ZnMgO films: 0.9% off on 20 values (mark 1.5%); the changes are 33% off; 12 of 12 go the right way. This met our marks.", "The HSE06 gap, against AlScN, AlBN, AlYN and ZnMgO films: 12% off on 13 values (mark 10%); the changes are 39% off; 7 of 8 go the right way. This missed our marks.", "The dopant's share past which rock salt is lower than wurtzite, against where it first appears in films: 33% off on 4 values (mark 25%). This missed our marks. It's 49% against 35 to 40% in AlScN, 37% against 58% in ZnMgO, and 19% against 30% in AlCrN.", "Other dopants weren't checked, nor the effects of vacancies or strain.", "VASP's r²SCAN+rVV10 differs by 1% on 7 energies (of 339 meV per formula unit on average).", "In undoped crystals, on 33 energies (of 350 meV per formula unit on average), the differences from the RPA are 3% for r²SCAN+rVV10, 5% for r²SCAN, 9% for PBEsol, 6% for LDA and 4% for HSE06.", "A doped cell's stress-free phases are searched twice, the second time harder. So a lower form may remain.", "Another quasi-random arrangement of the dopants changed 36 energies between phases by 5% on average, and 27 meV per formula unit at most."], "energy_over_the_wurtzite_phase_meV_per_formula_unit": {"layered hexagonal (held flat)": {"r²SCAN+rVV10": 221.4, "r²SCAN": 225.6, "PBEsol": 199.8, "LDA": 207.9, "HSE06": 226.6, "methods_agree_on_the_sign": "yes"}}, "lowest_of_these": {"r²SCAN+rVV10": "wurtzite", "r²SCAN": "wurtzite", "PBEsol": "wurtzite", "LDA": "wurtzite", "HSE06": "wurtzite"}, "changes": {"from": "GaN with Y on 33.3% of the cation sites, as a (0001) film at 0% biaxial strain", "the layered hexagonal (held flat) phase's energy over the wurtzite phase's, in meV per formula unit": {"r²SCAN+rVV10": -106.8, "r²SCAN": -97.9, "PBEsol": -106.8, "LDA": -114.6, "HSE06": -100.2, "methods_agree_on_the_sign": "yes"}, "the wurtzite phase's gap, in eV": {"r²SCAN+rVV10": -0.37, "r²SCAN": -0.36, "PBEsol": -0.35, "LDA": -0.35, "HSE06": -0.4, "methods_agree_on_the_sign": "yes"}, "the wurtzite phase's last filled and first empty levels, in eV": {"HSE06": [0.26, -0.15]}}, "phases": {"wurtzite": {"search": "PET-MAD relaxed 17 starts, of which 17 kept this phase, and r²SCAN+rVV10 refined 1.", "r²SCAN+rVV10": {"a_A": 3.499, "c_A": 5.131, "c_over_a": 1.466, "mean_u": 0.4051, "least_and_most_buckling_of_a_column_A": [0.17, 0.64], "volume_per_cation_site_A3": 27.21, "by_element": {"Ga": {"coordination": 3.9, "bond_A": 1.995, "bader_charge_e": 1.6}, "Y": {"coordination": 4.2, "bond_A": 2.266, "bader_charge_e": 2.0}, "N": {"coordination": 3.6, "bond_A": 2.047, "bader_charge_e": -1.73}}, "mean_stress_in_the_plane_GPa": 6.8}, "r²SCAN": {"a_A": 3.507, "c_A": 5.152}, "PBEsol": {"a_A": 3.499, "c_A": 5.122}, "LDA": {"a_A": 3.468, "c_A": 5.073}, "gap_eV": {"r²SCAN+rVV10": 1.89, "r²SCAN": 1.91, "PBEsol": 1.5, "LDA": 1.65, "HSE06": 2.66}}, "layered hexagonal (held flat)": {"r²SCAN+rVV10": {"a_A": 3.499, "c_A": 4.88, "c_over_a": 1.395, "mean_u": 0.5, "least_and_most_buckling_of_a_column_A": [0.0, 0.0], "volume_per_cation_site_A3": 25.88, "by_element": {"Ga": {"coordination": 3.5, "bond_A": 1.96, "bader_charge_e": 1.62}, "Y": {"coordination": 4.5, "bond_A": 2.247, "bader_charge_e": 1.98}, "N": {"coordination": 3.3, "bond_A": 2.018, "bader_charge_e": -1.74}}, "mean_stress_in_the_plane_GPa": -3.0}, "r²SCAN": {"a_A": 3.507, "c_A": 4.919}, "PBEsol": {"a_A": 3.499, "c_A": 4.851}, "LDA": {"a_A": 3.468, "c_A": 4.803}, "gap_eV": {"r²SCAN+rVV10": 1.61, "r²SCAN": 1.61, "PBEsol": 1.21, "LDA": 1.39, "HSE06": 2.32}, "last_filled_and_first_empty_levels'_shifts_from_the_wurtzite_phase_eV": {"HSE06": [0.45, 0.12]}}}, "r²SCAN+rVV10_structure_of_the_wurtzite_phase": {"cell_A": [[10.498, 0.0, 0.0], [0.0, 12.123, 0.0], [0.0, 0.0, 10.262]], "fractional_positions": {"Ga": "0.9990 0.0165 0.0010; 0.1679 0.2396 0.0022; 0.9970 0.1570 0.2536; 0.9913 0.0111 0.5057; 0.1411 0.2588 0.5041; 0.9917 0.1737 0.7547; 0.1636 0.4117 0.7562; 0.9879 0.6718 0.2604; 0.1484 0.9263 0.2607; 0.9860 0.4930 0.5144; 0.9938 0.6733 0.7455; 0.1569 0.9241 0.7531; 0.3322 0.1689 0.2696; 0.5097 0.4035 0.2684; 0.5182 0.2455 0.5029; 0.3432 0.4956 0.0120; 0.5038 0.7443 0.9997; 0.5209 0.9192 0.2616; 0.5193 0.7490 0.5084; 0.5070 0.9071 0.7486; 0.8321 0.2442 0.0011; 0.6739 0.1563 0.2632; 0.6785 0.9947 0.5091; 0.8319 0.2484 0.5073; 0.6779 0.1644 0.7486; 0.8280 0.4115 0.7541; 0.6527 0.4959 0.0012; 0.8404 0.9208 0.2620; 0.6838 0.5021 0.5090; 0.8273 0.7493 0.5122; 0.6753 0.6673 0.7543; 0.8440 0.9277 0.7470", "Y": "0.1567 0.4075 0.2254; 0.9928 0.4967 0.9686; 0.1545 0.7604 0.0013; 0.1490 0.7567 0.4882; 0.3338 0.9992 0.0056; 0.5019 0.2569 0.0047; 0.3406 0.9953 0.4776; 0.3251 0.1654 0.7249; 0.5099 0.4177 0.7294; 0.3427 0.6748 0.2386; 0.3276 0.4895 0.4781; 0.3349 0.6687 0.7436; 0.6720 0.0013 0.9906; 0.8293 0.4086 0.2440; 0.8291 0.7614 0.9828; 0.6755 0.6673 0.2447", "N": "0.9956 0.0029 0.1948; 0.1649 0.2213 0.1951; 0.9896 0.1689 0.4453; 0.1320 0.4111 0.4439; 0.9999 0.0127 0.6946; 0.1372 0.2604 0.6940; 0.9990 0.1767 0.9459; 0.1845 0.4056 0.9641; 0.9894 0.5236 0.1863; 0.1509 0.7625 0.2307; 0.9716 0.6523 0.4553; 0.1414 0.9368 0.4466; 0.9963 0.4983 0.7146; 0.1497 0.7618 0.7136; 0.9946 0.6705 0.9310; 0.1481 0.9373 0.9430; 0.3412 0.0016 0.2348; 0.5037 0.2407 0.2260; 0.3293 0.1888 0.4656; 0.5273 0.4083 0.4651; 0.3350 0.9780 0.7041; 0.5218 0.2358 0.6950; 0.3240 0.1725 0.9428; 0.4947 0.4313 0.9452; 0.3504 0.4840 0.2229; 0.5123 0.7730 0.1885; 0.3495 0.6790 0.4677; 0.5325 0.9051 0.4506; 0.3126 0.4886 0.6953; 0.5261 0.7509 0.6972; 0.3387 0.6583 0.9805; 0.5023 0.8945 0.9361; 0.6754 0.0004 0.2111; 0.8344 0.2262 0.1923; 0.6751 0.1594 0.4538; 0.8314 0.4105 0.4632; 0.6740 0.9994 0.7031; 0.8327 0.2503 0.6973; 0.6799 0.1750 0.9367; 0.8063 0.4041 0.9497; 0.6471 0.4870 0.1924; 0.8496 0.7681 0.2011; 0.6736 0.6632 0.4608; 0.8384 0.9168 0.4557; 0.6929 0.5130 0.6976; 0.8337 0.7582 0.7065; 0.6539 0.6539 0.9503; 0.8562 0.9370 0.9335"}}, "run_times": ["one phase's search with PET-MAD, and its r²SCAN+rVV10 relaxations in our DFT code (96 atoms): 201 s on 4 vCPUs (AMD EPYC).", "one phase's search with PET-MAD, and its r²SCAN+rVV10 relaxations in our DFT code (96 atoms): 144 s on 8 vCPUs (AMD EPYC).", "one phase's r²SCAN+rVV10 relaxations in our DFT code as a clamped film, with starts and steps from PET-MAD (96 atoms): 1,147 s on 8 vCPUs (Intel Xeon).", "one route's r²SCAN+rVV10 relaxations and elastic bands in our DFT code, with starts and steps from PET-MAD (96 atoms): 2,247 s on 8 vCPUs (Intel Xeon).", "r²SCAN+rVV10 single points in our DFT code, with a search for lower electronic states and Bader charges (96 atoms): 1,170 s on 8 vCPUs (Intel Xeon).", "the phases, bands and saddle relaxed again in r²SCAN, in our DFT code, with steps from PET-MAD (96 atoms): 2,551 s on 8 vCPUs (Intel Xeon).", "r²SCAN single points in our DFT code, with a search for lower electronic states (96 atoms): 1,034 s on 8 vCPUs (Intel Xeon).", "the phases, bands and saddle relaxed again in PBEsol, in our DFT code, with steps from PET-MAD (96 atoms): 1,173 s on 8 vCPUs (Intel Xeon).", "PBEsol single points in our DFT code, with a search for lower electronic states (96 atoms): 109 s on 8 vCPUs (Intel Xeon).", "the phases, bands and saddle relaxed again in LDA, in our DFT code, with steps from PET-MAD (96 atoms): 2,843 s on 8 vCPUs (Intel Xeon).", "LDA single points in our DFT code, with a search for lower electronic states (96 atoms): 93 s on 8 vCPUs (AMD EPYC 9755).", "HSE06 single points in our DFT code, with a search for lower electronic states (96 atoms): 1,384 s on 16 vCPUs (Intel Xeon)."]}